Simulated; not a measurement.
{"formula": "Ba2ZrVO6", "space_group": "I4/mmm", "property": "surface energy and band edges", "of": {"face": "(1 0 1)", "terminations": ["Ba0.5O2 (out of BaO3), with V at 1.14 Å beneath it as cut", "Ba0.5O (out of BaO3), with Zr at 1.19 Å beneath it as cut"]}, "method": {"name": "r²SCAN+U (U = 1 eV on V) on a slab", "program": "dft"}, "notes": ["The cut shares one plane's atoms unevenly between the two sides, and a face that ends in a whole plane can have very different values.", "The cut breaks 27.8 Ba–O (2.87 to 2.91 Å), 7.0 Zr–O (2.09 to 2.14 Å) and 3.5 V–O (2.01 Å) bonds per nm², for the two new faces together.", "The slab's two sides differ, so its energy and stress are their means, and any pair of numbers is in the order of the terminations.", "With a U, the d or f electrons at a face may have several states, and no other was sought.", "The slab is bare and stoichiometric. A learned potential (PET-OMat) chose its cut.", "The remaining notes are on the crystal's structure and ground state.", "r²SCAN+U can choose the wrong magnetic order, or give one to a crystal that really has none.", "A U can give moments to a compound with one d electron that really has none, as it does the metal SrVO₃, and VO₂, whose ions really pair."], "caution": "Some of these results are doubtful; see the notes after them.", "values": {"mean_surface_energy_J_per_m2": null, "ionisation_energy_eV": null, "electron_affinity_eV": null}, "structure": {"cell": {"a": 5.806, "c": 8.027}, "sites": [["Ba", "4d", 0, 0.5, 0.25], ["Zr", "2a", 0, 0, 0], ["V", "2b", 0, 0, 0.5], ["O", "4e", 0, 0, 0.2663], ["O", "8h", 0.2547, 0.2547, 0]], "relaxed_in": "r²SCAN+U (U = 1 eV on V)", "starting_structure": "a calculated one from the Alexandria database", "slab": {"atoms": 100, "thickness_A": 23.5, "surface_cell": {"a": 5.74, "b": 10.02, "gamma": 90.7}}}, "ground_state": {"method": "r²SCAN+U", "program": "dft", "energy_above_hull_meV_per_atom": 38, "magnetic_order": "antiferromagnetic"}, "notes_on_the_results": {"notes": ["Those differ slightly, which adds to the error of any difference between the runs, and can by itself fail a check.", "As cut, the slab has an electric field inside, from a polar cut or from charge that passes between its sides, and it wasn't relaxed. Another termination of this face needn't have one. Such a field tilts a slab's levels, and makes its energy depend on its thickness. Its electrons may also have filled other orbitals than the crystal's, which can itself give a field. So its figures are unreliable, and none is given as a value.", "The remaining notes are on the crystal's structure and ground state.", "The lowest calculated mixture of competing phases rests on the fitted energy of V, with which that metal's compounds are usually off by 0.1 eV for each of its atoms, and seldom by over 0.3. Alloys and other metal-rich compounds of V are left out in r²SCAN+U, and one of them might lower the mixture."], "on_the_method": {"known_error": "None applies, since it gives no value."}}, "run_times": {"this_property": ["The learned potential PET-OMat, first guess at the structure, which DFT may not use (20 atoms): 8 s on 4 vCPUs (AMD EPYC).", "The learned potential PET-OMat, screening and relaxations of candidate slabs, 5 runs: from 83 s (at most 96 atoms, 1 face) to 18 min (at most 200 atoms, 5 faces) on 16 vCPUs (AMD EPYC), summing to 26 min.", "r²SCAN+U single point, 11 runs (spin-polarised): from 8 s (20 atoms, 5×5×5 k-mesh) to 9.3 min (100 atoms, 15 k-points, cell with vacuum) on 16 vCPUs (AMD EPYC), summing to 27 min.", "r²SCAN+U single point (100 atoms, 60 k-points, spin-polarised, cell with vacuum): 13 min on 32 vCPUs (AMD EPYC).", "r²SCAN+U relaxation in a fixed cell, 8 runs (spin-polarised): from 81 s (20 atoms, 120 k-points, 6 steps) to 16 min (60 atoms, 28 k-points, cell with vacuum, 14 steps) on 16 vCPUs, summing to 43 min.", "r²SCAN+U single point with band energies (60 atoms, 25 k-points, bands at 38 k-points, spin-polarised, cell with vacuum): 3.4 min on 16 vCPUs (AMD EPYC).", "r²SCAN+U single point with band energies, 2 runs (20 atoms, bands at 1 k-point, spin-polarised): 16 s (32 k-points) and 25 s (64 k-points) on 4 vCPUs (Intel Xeon).", "HSE06 single point with band energies (20 atoms, 32 k-points, bands at 2 k-points, spin-polarised): 50 s on 16 vCPUs (AMD EPYC).", "HSE06 single point (40 atoms, 9 k-points, spin-polarised, cell with vacuum): 15 min on 16 vCPUs (AMD EPYC).", "r²SCAN+U single point (100 atoms, 16 k-points, spin-polarised, cell with vacuum): 11 min on 32 vCPUs (AMD EPYC).", "Together these used 43 vCPU-hours.", "These runs were for 4 cuts of its faces together."]}}